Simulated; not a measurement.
{"formula": "AgBiCr2O8", "space_group": "I-4", "property": "point defect", "of": {"defect": "Bi on Ag's site"}, "method": {"name": "r²SCAN supercell at one k-point, searched from several starting structures in PBEsol, corrected for its size, and set against HSE06's band edges", "program": "VASP 6.6.1, with our DFT code for the band edges and the permittivity, and pydefect 0.10.1 for the correction"}, "notes": ["Charges from +4 to 0 were calculated, in a supercell of 60 atoms whose images lie 9.9 Å apart. There, at one mean-value k-point, away from Γ, VASP relaxed 17 defect structures with PBEsol, and then, with r²SCAN, the best at each charge that the defect held. A relaxation stops, often at its first step in the second functional, once it is predicted to gain under 4 meV more in the first or 8 meV in the second, and that gain is counted. One that runs out of steps may have up to 50 meV left. The size correction (after Kumagai and Oba) uses a static permittivity taken as 139 to over 200 by axis. In our DFT code's perturbation theory with r²SCAN a polar vibration is imaginary, at 24i cm⁻¹, so the crystal has no static permittivity of its own, and that vibration is taken as real and very soft.", "Only the nearest neighbours are listed, so longer bonds may be left out. In such a compound of Bi and Cr, HSE06's gap may be too wide as well as too narrow, and the levels' depths err with it. The edges' error also passes into the formation energies of charged states, and of those with a shallow or localised carrier.", "The remaining notes are on the crystal's structure and ground state.", "The gap in r²SCAN is typically 20 to 30% too narrow, by our tests.", "With spin–orbit coupling a gap in r²SCAN is usually too narrow, so it needn't be nearer the real one than the gap without."], "caution": "Some of these results are doubtful; see the notes after them.", "structure": {"cell": {"a": 5.069, "c": 11.626}, "sites": [["Ag", "2a", 0, 0, 0], ["Bi", "2c", 0, 0.5, 0.25], ["Cr", "2b", 0, 0, 0.5], ["Cr", "2d", 0, 0.5, 0.75], ["O", "8g", 0.1232, 0.2398, 0.4201], ["O", "8g", 0.1295, 0.7435, 0.8259]], "relaxed_in": "r²SCAN", "starting_structure": "a measured one from the Crystallography Open Database"}, "values": {"host_band_gap_eV": 2.54, "stable_charges": [2, 1, 0], "further_charges_may_be_stable": true, "transition_levels": [{"charges": "+2/+1", "above_valence_band_eV": null, "below_conduction_band_eV": null}, {"charges": "+1/0", "above_valence_band_eV": null, "below_conduction_band_eV": null}], "formation_energy_with_fermi_level_at_valence_band_top_eV": {"+2": -3.69, "+1": null, "0": null}, "formation_energy_with_fermi_level_in_mid_gap_eV": -1.15, "growth_for_these_energies": {"chemical_potentials_from_elements_at_0_K_eV": {"Bi": -2.68, "Ag": -0.21}, "in_equilibrium_with": ["solid Ag₂CrO₄ from the Materials Project", "solid Bi₆Cr₂O₁₅ from the Materials Project", "solid CrO₂ from the Materials Project"]}, "unpaired_electrons": {"+2": 0, "+1": 1}}, "ground_state": {"method": "r²SCAN", "program": "our DFT code", "energy_above_hull_meV_per_atom": 0, "magnetic_order": "none"}, "notes_on_the_results": {"notes": ["By its imaginary polar vibration the perfect crystal would distort at 0 K, and these numbers are for the undistorted form.", "Aligned by the mean electrostatic potential, HSE06's valence-band top lies 0.71 eV below r²SCAN's, and its conduction-band bottom 0.32 eV above r²SCAN's, whose gap is 1.52 eV with the supercell's settings. These values leave out spin–orbit coupling, which narrows the ground state's gap by 0.21 eV. Unless it is said below, a deep level stays put while those edges move, so its depth changes by that edge's shift.", "It isn't known whether the defect can turn negative.", "At a charge of +2, it has 8 O at 2.41 to 2.47 Å, where Ag had 8 O at 2.50 Å. At a charge of +1 the defect has the localised electron. 58% of its orbital is on one Cr. The Cr's 4 bonds to O, of 1.65 to 1.69 Å, lengthen by 0.04 Å.", "By these energies the crystal can't form from O₂ at 1000 K and 1 bar (−1.10 eV for O), so the growth that needs the least of that gas is taken, whether or not it is the best.", "The following capture's numbers are only for information, and aren't settled, since the energy of one of its two charges isn't. At a charge of +1 the defect can capture a hole from the valence-band top, which frees 2.20 eV. The atoms then move, by 2.5 amu^½ Å in mass-weighted distance, and give 0.59 eV to phonons, so the emission peaks at 1.61 eV. Of that relaxation, 0.31 eV is the correction for the cell's size, mostly for the ions' polarisation beyond it. The motion and its forces are only those within the cell. By the forces that set off that motion, the phonons' mean energy is 68 meV, and so the Huang–Rhys factor is 8.6. That makes the band 0.47 eV wide at half its height in the cold, and 0.51 eV at 300 K. The two states' parabolas cross 1.1 eV up, which is the classical barrier to capture without light. Any error in HSE06's gap passes into these energies.", "An electron traps itself beside it by 0.34 eV, and in the perfect crystal by 0.32 eV, so the defect hardly binds it, and the energy and levels at a charge of +1 aren't counted.", "These numbers aren't settled, and are only for information. With the Fermi level at the valence-band top, the formation energy came out at −1.49 eV at a charge of +1 and 1.05 eV or less at 0. A bound isn't a run's energy, but that of the next charge with a weakly bound carrier added. A localised carrier's energy is from an orbital of the distorted cell without it, and moves with its band edge from r²SCAN to HSE06. Counted from the valence-band top, the runs put the level (+2/+1) at 2.20 eV.", "With the Fermi level less than 1.85 eV above the valence-band top its energy is below zero, so it would form until it had pushed the Fermi level back."], "on_the_method": {"known_error": "This sort of defect wasn't checked systematically, but donors' levels deeper than 0.1 eV were 0.4 eV from measured ones on average, and anion vacancies' 0.6 eV; formation energies were 0.5 eV off for Schottky and Frenkel pairs, nearly all in halides, and a like calculation of neutral oxygen vacancies was 0.8 eV off."}}, "run_times": {"this_property": ["Our DFT code, r²SCAN single point (12 atoms, 75 k-points): 8 s on 4 vCPUs (Intel Xeon).", "Our DFT code, HSE06 single point with band energies (12 atoms, 75 k-points, bands at 5 k-points): 2.1 min on 16 vCPUs (Intel Xeon).", "Our DFT code, r²SCAN single point with band energies (12 atoms, 128 k-points, bands at 4 k-points): 11 s on 4 vCPUs (Intel Xeon).", "Our DFT code, r²SCAN DFPT Γ-point phonons, permittivity and Born charges with their ground state (12 atoms, 128 k-points, further k-points of its own for the field's response): 30 s on 16 vCPUs (AMD EPYC).", "Our DFT code, r²SCAN DFPT Γ-point phonons with their ground state (12 atoms, 432 k-points): 62 s on 16 vCPUs (AMD EPYC).", "pydefect, finite-size charge corrections, 20 runs: 2 to 4 s each on 4 vCPUs (AMD EPYC), summing to 56 s.", "Its runs, timed or not, include those on the perfect crystal, and any on an element, but not those behind its hull of competing phases."]}}